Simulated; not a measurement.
{"formula": "CdZn3S4", "space_group": "P-43m", "property": "band gap under pressure", "method": {"name": "r²SCAN, from cells of slightly less and more volume with the shape and atoms relaxed, at 0 K", "program": "dft", "known_error": "In our tests of r²SCAN on nine mostly stiff crystals without moments, the gap's dE/d ln V was on average 1.0 eV from the measured one and its dE/dP 7 meV per GPa, though a soft crystal's error per GPa can be many times that."}, "notes": ["The remaining notes are on the crystal's structure and ground state.", "The gap in r²SCAN is typically 20 to 30% too narrow, by our tests."], "values": {"gap_slope_with_pressure_meV_per_GPa": 52.5, "gap_slope_with_log_volume_eV": -3.85, "least_direct_gap_slope_with_log_volume_eV": -3.85, "hydrostatic_bulk_modulus_GPa": 73.3}, "structure": {"cell": {"a": 5.511}, "sites": [["Cd", "1a", 0, 0, 0], ["Zn", "3c", 0, 0.5, 0.5], ["S", "4e", 0.2625, 0.2625, 0.2625]], "relaxed_in": "r²SCAN", "starting_structure": "a calculated one from the Materials Project"}, "ground_state": {"method": "r²SCAN", "program": "dft", "energy_above_hull_meV_per_atom": 18, "band_gap_eV": 2.29, "magnetic_order": "none"}, "notes_on_the_results": {"notes": ["With 2% less and more volume (steps of 0.02 in ln V), and the shape and atoms relaxed, the pressure changes by +1.53 and −1.40 GPa, which is a bulk modulus of 73.3 GPa.", "The r²SCAN gap changes by +77 meV when squeezed and by −77 meV when stretched, so dE/d ln V is −3.85 eV and dE/dP is 52.5 meV per GPa.", "The gap stays direct, so the least direct gap has nearly the same slope."]}, "run_times": {"this_property": ["r²SCAN relaxation in a fixed cell, 3 runs (8 atoms, 256 k-points, 2 steps): 10 to 12 s each on 4 vCPUs (AMD EPYC), summing to 33 s.", "r²SCAN single point with band energies, 3 runs (8 atoms, 54 k-points, bands at 18 k-points): 5 to 8 s each on 4 vCPUs (AMD EPYC), summing to 20 s.", "Together these used 3.5 vCPU-minutes."]}}